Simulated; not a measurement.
{"formula": "CdIn2GeAs4", "space_group": "I-42m", "property": "electronic permittivity and Born charges", "method": {"name": "HSE06 perturbation theory, with the ions held, on the structure from r²SCAN+rVV10", "program": "dft", "known_error": "In our tests of HSE06 on 19 crystals without moments, the electronic permittivity was typically 2% from the measured one, and at worst 35% too low."}, "notes": ["The structure's stability wasn't tested in HSE06."], "caution": "Some of these results are doubtful; see the notes after them.", "values": {"electronic_permittivity": null, "refractive_index": null, "principal_refractive_indices": null, "birefringence": null, "reflectance_below_the_gap": null, "electronic_polarisability_Å3_per_formula_unit": null, "electronic_permittivity_tensor": null, "born_charges_e": null}, "structure": {"cell": {"a": 6.022, "c": 11.698}, "sites": [["Cd", "2a", 0, 0, 0], ["In", "4d", 0, 0.5, 0.25], ["Ge", "2b", 0, 0, 0.5], ["As", "8i", 0.235, 0.235, 0.3812]], "relaxed_in": "r²SCAN+rVV10", "starting_structure": "a calculated one from the Alexandria database"}, "ground_state": {"method": "r²SCAN+rVV10", "program": "dft", "energy_above_hull_meV_per_atom": 6, "magnetic_order": "none"}, "notes_on_the_results": {"notes": ["The numbers that follow are only as calculated, and are too unsure to count as results. The response to a field didn't converge with the k-points of our usual mesh, and no finer one was run.", "Electronic permittivity ε∞, with the ions held: 11.11 in the plane of a and b and 11.65 along c, with a mean of 11.29. Well below the gap and above the vibrations, the mean gives a refractive index of 3.361, and the birefringence is 0.080, with the higher index for a field along c.", "Born charges in e, as means over directions: Cd +2.23 (principal values +1.91, +2.40 and +2.40), In +2.61, Ge +1.94, As −2.35.", "Where the gap without exact exchange is narrow or closed, as it is here, HSE06's electronic permittivity can be far off.", "The remaining notes are on the crystal's structure and ground state.", "In r²SCAN+rVV10, a gap as narrow as this crystal's is often half the real one, or less."]}, "run_times": {"this_property": ["HSE06 single point (8 atoms, 36 k-points): 49 s on 16 vCPUs (AMD EPYC).", "HSE06 DFPT permittivity and Born charges with their ground state (8 atoms, 36 k-points): 12 min on 16 vCPUs (AMD EPYC).", "Together these used 3.5 vCPU-hours."]}}